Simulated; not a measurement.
{"formula": "EuAuAs", "space_group": "P6_3/mmc", "property": "plasma frequency and Fermi velocity", "method": {"name": "r²SCAN", "program": "The DFT code and BoltzTraP2 26.3.1", "known_error": "In our tests on 28 metals, its plasma frequencies missed the measured ones by 13% in the median and were mostly too high, most of all in the magnets Fe and FeSn, at 1.7 and 2.6 times the measured."}, "notes": ["BoltzTraP2 interpolated the bands from 5270 irreducible k-points. The sums over the Fermi surface are at 300 K, without spin–orbit coupling. The plasma frequency is Drude's, unscreened. All electrons are taken to have one mean free path λ, which isn't calculated. Correlations that make electrons heavier are left out.", "These are the figures of the magnetic order that is given, and can change much with that order.", "The remaining notes are on the crystal's structure and ground state.", "r²SCAN puts Eu's filled 4f levels too high, which narrows the gap of a compound of divalent Eu or closes it, and its volume can be 5% too small.", "r²SCAN can choose the wrong magnetic order in a metal."], "structure": {"cell": {"a": 4.46, "c": 8.241}, "sites": [["Eu", "2a", 0, 0, 0], ["Au", "2c", "1/3", "2/3", 0.25], ["As", "2d", "1/3", "2/3", 0.75]], "relaxed_in": "r²SCAN", "starting_structure": "a calculated one from the Materials Project"}, "values": {"plasma_frequency_eV": 1.41, "rms_fermi_velocity_1e5_m_per_s": 3.71, "resistivity_times_mean_free_path_1e-16_ohm_m2": 106, "lowest_plasma_frequency_eV": 0.65, "highest_plasma_frequency_eV": 1.67, "resistivity_times_mean_free_path_along_best_axis_1e-16_ohm_m2": 80.1, "resistivity_times_mean_free_path_along_worst_axis_1e-16_ohm_m2": 306, "spin_polarisation_of_current_percent": 13}, "ground_state": {"method": "r²SCAN", "program": "dft", "energy_above_hull_meV_per_atom": 0, "magnetic_order": "ferromagnetic"}, "notes_on_the_results": {"notes": ["The plasma frequency is 1.67 eV in the ab plane and 0.65 along c, with a root mean square of 1.41.", "The resistivity times λ is 80.1 × 10⁻¹⁶ Ω m² in the ab plane and 306 along c, with a harmonic mean of 106.", "The mean plasma frequency is 1.06 eV for the majority spin and 0.93 eV for the minority spin, which add in squares. In these sums the two spins have 0.12 and 0.01 states per eV and atom, with root-mean-square velocities of 2.93 and 7.88 × 10⁵ m/s. With one relaxation time, the current's spin polarisation is 13%, in favour of the majority spin.", "The remaining notes are on the crystal's structure and ground state.", "Spin–orbit coupling takes the ground state's density of states at the Fermi level from 0.14 to 0.26 per eV per atom."]}, "run_times": {"this_property": ["r²SCAN single point with band energies (6 atoms, 726 k-points, bands at 64 k-points, spin-polarised): 32 s on 4 vCPUs (AMD EPYC).", "r²SCAN single point with band energies, 20 runs (6 atoms, 726 k-points, spin-polarised): from 16 s (bands at 288 k-points) to 48 s (bands at 644 k-points) on 16 vCPUs (AMD EPYC), summing to 8.1 min.", "BoltzTraP2, band interpolation and Boltzmann transport, 5 runs (6 atoms, 20 bands): from 16 s (135 irreducible k-points) to 62 s (1,932 irreducible k-points) on 4 vCPUs (AMD EPYC), summing to 2.2 min.", "BoltzTraP2, band interpolation and Boltzmann transport (6 atoms, 20 bands, 5,270 irreducible k-points): 3.0 min on 32 vCPUs (Intel Xeon).", "Together these used 4.0 vCPU-hours."]}}